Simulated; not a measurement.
{"formula": "KPuVO5", "space_group": "C2/c", "property": "orbital make-up of the electronic states", "method": {"name": "r²SCAN+U (U = 1 eV on Pu and 1 eV on V), with Löwdin's projections of the states", "program": "dft", "known_error": "We haven't tested it with a U on an f shell, and without a U another choice of orbitals often changes a share by 10 to 60% of itself, and typically moves a centre by 0.1 eV, or by 0.3 for an early metal's d and 0.7 for a metal's p."}, "notes": ["The DFT code projects the states on free atoms' orbitals, made orthogonal by Löwdin's method, and our own script averages over energy, so counts and shares are approximate.", "A shell's centre is the mean energy of the middle 80% of its filled states, over all its element's atoms, and its marks are the means around their 10% and 90% points. Its count includes its share of the bonds, so a formally empty shell has one too.", "What a shell has below the lowest energy that is counted, as in the 2s bands of N, O and F, is left out, so its count can be short.", "Energies are from the valence-band top, and states are counted down to −12 eV, or −17 for K 3p. A shell may have gaps between its marks, so its centre is a mean and needn't be a level. Weight in a distant band can pull a mark far out, and the centre too.", "The U lowers the filled states of the shell that it acts on and raises the empty ones, so these figures depend on its size.", "In reality the 5f states of Pu are much changed by spin–orbit coupling and by correlation, which are left out, so their figures are only a rough guide.", "The shares of the highest filled and the lowest empty state are means over any states that are degenerate with them. Those within 0.3 eV can differ, since a flatter band nearby can outweigh that state.", "The rest of the states lies in shells that aren't named, such as most elements' outer s, or in no orbital, as between the atoms. Most metals' empty p shells aren't projected on, so their neighbours' counts and shares take in part of that weight.", "The d shell of Pu is wide enough to take in part of the neighbours' states, so its weight in the filled states can be too high.", "The remaining notes are on the crystal's structure and ground state.", "r²SCAN+U can choose the wrong magnetic order, or give one to a crystal that really has none."], "caution": "The crystal's structure or ground state is in some doubt; see the notes after the results.", "structure": {"cell": {"a": 7.468, "b": 9.856, "c": 7.902, "beta": 114.78}, "sites": [["K", "4e", 0, 0.3344, 0.25], ["Pu", "4a", 0, 0, 0], ["V", "4e", 0, 0.6848, 0.25], ["O", "4e", 0, 0.0698, 0.25], ["O", "8f", 0.0893, 0.2145, 0.6241], ["O", "8f", 0.1812, 0.4196, 0.8976]], "relaxed_in": "r²SCAN+U (U = 1 eV on Pu and 1 eV on V)", "starting_structure": "a calculated one from the Alexandria database"}, "values": {"filled_shells": {"K 3p": {"electrons_per_atom": 6.0, "centre_eV": -12.42, "lower_mark_eV": -12.5, "upper_mark_eV": -12.3}, "Pu 6d": {"electrons_per_atom": 1.3, "centre_eV": -3.88, "lower_mark_eV": -4.9, "upper_mark_eV": -2.4}, "Pu 5f": {"electrons_per_atom": 4.8, "centre_eV": -1.37, "lower_mark_eV": -3.4, "upper_mark_eV": -0.3}, "V 3d": {"electrons_per_atom": 2.9, "centre_eV": -4.33, "lower_mark_eV": -4.9, "upper_mark_eV": -3.3}, "O 2p": {"electrons_per_atom": 4.7, "centre_eV": -3.2, "lower_mark_eV": -4.7, "upper_mark_eV": -1.8}}, "shares_within_0.3_eV_of_the_valence_band_top_percent": {"Pu 5f": 79, "O 2p": 18, "the rest": 3}, "shares_within_0.3_eV_of_the_conduction_band_bottom_percent": {"Pu 5f": 89, "V 3d": 3, "O 2p": 3, "the rest": 3}, "shares_of_the_highest_filled_state_percent": {"Pu 5f": 81, "O 2p": 16, "the rest": 2}, "shares_of_the_lowest_empty_state_percent": {"Pu 5f": 91, "V 3d": 5, "O 2p": 1, "the rest": 3}, "other_spins_edge_below_the_valence_band_top_eV": 1.29, "other_spins_edge_above_the_conduction_band_bottom_eV": 0.92, "top_and_bottom_have_opposite_spins": false}, "ground_state": {"method": "r²SCAN+U", "program": "dft", "energy_above_hull_meV_per_atom": 52, "magnetic_order": "ferromagnetic", "kind_of_order_is_decided_in_this_method": false}, "notes_on_the_results": {"notes": ["The highest energy at which K 3p holds most of the states is −12.30 eV, and the next band begins 7.15 eV above that.", "The remaining notes are on the crystal's structure and ground state.", "The ground state's moments on plutonium are the spins alone, without the orbital moments that spin–orbit coupling brings. The real moments on plutonium, and their order, may be quite different, or they may vanish.", "The magnetic order is undecided, since the lowest states are too close to rank with confidence.", "The electrons with a U may settle in several states, and this is the lowest that a search found in this cell."]}, "run_times": {"this_property": ["r²SCAN+U single point with density of states (16 atoms, 100 k-points, 800-point k-mesh for the density of states, spin-polarised): 2.7 min on 16 vCPUs (Intel Xeon)."]}}